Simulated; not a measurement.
{"formula": "Mo12CoSi3", "space_group": "Pmmm", "property": "Bader charges", "method": {"name": "r²SCAN, with Bader's analysis of the density", "program": "our DFT code", "known_error": "In our tests on over 100 crystals, our DFT code's and VASP's mean charges of an element differed by 0.01 e in the median, and by about 0.3 e at most, in perchlorates, where our DFT code's match a calculation with all the electrons."}, "notes": ["A Bader charge is not an oxidation state: in a salt it's usually smaller, and in an alloy it also counts how the atoms share the space.", "Our own script averages the atoms' charges, and gives any maximum of the density on a bond between two like atoms of a non-metal or metalloid to those atoms.", "Electrons between the atoms, as in an electride, count as an atom's unless the density has a maximum there.", "The remaining notes are on the crystal's structure and ground state.", "r²SCAN puts the magnetic metals Cr, Fe and Co too low in energy beside many of their compounds, so one that has been made can seem unstable, most of all where that element is among its competing phases.", "r²SCAN can give a metal moments that are too large, or that the real one lacks, and can choose the wrong order."], "values": {"mean_charges_e": {"Mo": 0.2, "Co": -0.44, "Si": -0.64}, "mean_basin_volumes_Å3": {"Mo": 14.7, "Co": 12.6, "Si": 14.6}}, "structure": {"cell": {"a": 4.892, "b": 4.875, "c": 9.761}, "sites": [["Mo", "2i", 0.248, 0, 0], ["Mo", "2j", 0.2511, 0, 0.5], ["Mo", "2r", 0, 0.5, 0.1259], ["Mo", "2r", 0, 0.5, 0.3751], ["Mo", "4v", 0.5, 0.2485, 0.2484], ["Co", "1f", 0.5, 0.5, 0], ["Si", "1h", 0.5, 0.5, 0.5], ["Si", "2q", 0, 0, 0.2494]], "relaxed_in": "r²SCAN", "starting_structure": "a calculated one, made by putting other elements into a structure from the Materials Project or the Crystallography Open Database and relaxing it with the learned potential PET-OMat"}, "ground_state": {"method": "r²SCAN", "program": "our DFT code", "energy_above_hull_meV_per_atom": 25, "magnetic_order": "antiferromagnetic"}, "run_times": {"this_property": ["Our DFT code, r²SCAN single point with Bader charges (32 atoms, 192 k-points, spin-polarised): 88 s on 16 vCPUs (AMD EPYC)."]}}